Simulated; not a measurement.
{"formula": "Ba5Ge2Si", "space_group": "I4/mcm", "property": "Bader charges", "method": {"name": "r²SCAN, with Bader's analysis of the density", "program": "our DFT code", "known_error": "In our tests on over 100 crystals, our DFT code's and VASP's mean charges of an element differed by 0.01 e in the median, and by about 0.3 e at most, in perchlorates, where our DFT code's match a calculation with all the electrons."}, "notes": ["A Bader charge is not an oxidation state: in a salt it's usually smaller, and in an alloy it also counts how the atoms share the space.", "Our own script averages the atoms' charges, and gives any maximum of the density on a bond between two like atoms of a non-metal or metalloid to those atoms.", "Electrons between the atoms, as in an electride, count as an atom's unless the density has a maximum there."], "structure": {"cell": {"a": 8.578, "c": 16.509}, "sites": [["Ba", "4c", 0, 0, 0], ["Ba", "16l", 0.1827, 0.6827, 0.1417], ["Ge", "8h", 0.3934, 0.8934, 0], ["Si", "4a", 0, 0, 0.25]], "relaxed_in": "r²SCAN", "starting_structure": "a calculated one from the Alexandria database"}, "values": {"mean_charges_e": {"Ba": 1.09, "Ge": -1.6, "Si": -2.23}, "mean_basin_volumes_Å3": {"Ba": 33.7, "Ge": 39.7, "Si": 55.7}}, "ground_state": {"method": "r²SCAN", "program": "our DFT code", "energy_above_hull_meV_per_atom": 50, "magnetic_order": "none"}, "run_times": {"this_property": ["Our DFT code, r²SCAN single point with Bader charges (16 atoms, 147 k-points): 41 s on 4 vCPUs (AMD EPYC)."]}}